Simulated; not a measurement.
{"material": "perovskite CaTiO₃ with 1 Zn for Ti and 1 O vacancy in 8 formula units, in the lowest arrangement found, stress-free", "wanted": "its permittivity, soft modes and gap, as a capacitor's dielectric", "series": ["perovskite ATiO₃ with 1 Zn for Ti and 1 O vacancy in 8 formula units, in the lowest arrangement found, stress-free: A changes", "perovskite CaTiO₃ with 1 M for Ti and 1 O vacancy in 8 formula units, in the lowest arrangement found, stress-free: M changes", "perovskite CaTiO₃ with 1 Zn for Ti in 8 formula units, made neutral, in the lowest arrangement found, stress-free: what makes it neutral changes"], "method": "Plane-wave PAW DFT in VASP 6.6.1 (a patched build, r10), at 0 K and without spin, in a neutral periodic cell, Ca₈Ti₇ZnO₂₃. It has a cutoff of 600 eV, mostly the GW potentials, a correction for Pulay stress, and 8 k-points, moved a quarter of a step off Γ. The learned potential PET-MAD relaxed all 3 distinct arrangements of the added and missing atoms. It then searched for distortions from 40 shaken starts, and PBEsol relaxed its lowest 3 minima and went on from the lowest. Each functional relaxed the atoms and the lattice itself, and went on downhill wherever a vibration at Γ was unstable, alone or with a strain, whose stiffness was taken from the learned potential. So only distortions with this cell's period were tried. Force constants are by central differences: along all 114 directions in PBEsol, and along the soft and polar ones (19 in r²SCAN+rVV10 and 22 in the LDA) in the others, with PBEsol's between the rest. Optical permittivities and Born charges are by perturbation theory, which VASP doesn't have for meta-GGAs. So each permittivity that is labelled r²SCAN+rVV10 has that functional's structure and forces, but PBEsol's optical part and Born charges on that structure. For fields of 1 MV/cm, the atoms are relaxed at fixed strain under the field's forces on their zero-field Born charges, with the symmetry that the field leaves. Gaps are on a finer mesh through Γ. A hybrid's is for the r²SCAN+rVV10 structure, as PBEsol's gap there plus the hybrid's change from it on a coarse mesh. The dielectric-dependent hybrid is PBE0 with its share of exact exchange set to 1 over PBEsol's mean optical permittivity there. In r²SCAN+rVV10 the force on an atom of Zn has a numerical ripple as it crosses the real-space grid. That was measured by sliding the whole crystal rigidly, at one k-point, and taken off the force constants, though some of it remains in the structure and in the values in a field. ", "definitions": "Permittivities are relative and at fixed strain, for one domain with classical ions at 0 K, and have no part from moving walls, hopping defects or carriers. a, b and c are the conventional axes of the ideal perovskite structure, as this cell deforms them. Where it shears them, values along a, b and c are along the three perpendicular directions that lie nearest to them. A mean is a third of the trace. A numerical range is for every force constant being 0.1 eV/Å² stiffer or softer, and a permittivity is given as over a value where a direction that carries a dipole is too flat to resolve. The permittivity between two fields is the change in electric displacement over the change in field, each applied to the relaxed cell. An axis's soft mode is the lowest transverse vibration that gives at least a tenth of the ions' permittivity along it, or else the one that gives most. Where several give about a tenth, a slight change in the forces can change which that is. A negative frequency is an imaginary one. A polar distortion is one that allows a polarisation which the ions on their ideal sites wouldn't, and may be only a dopant's off-centring. Shifts are from the nearest ideal sites, less the anions' mean shift. Their polarisation has no part from the electrons, and includes that of the atoms that move around a dopant or vacancy, which isn't ferroelectricity. Space groups hold within 0.012 Å, and coordinations are Hoppe's effective ones. A cell's framework is the bonds of the cations on Ti's sites, up to 1.3 times each one's mean length. The cell counts as its phase while it keeps most of the ideal framework's bonds, gains few others, and keeps roughly its shape, so it may be tilted, distorted, or rebuilt around a dopant.", "known_errors": ["Against measurements, where the first method is judged by marks that were set beforehand. In these checks alone, a cell with any polar distortion counts as having a 1/ε of 0, since none of the measured crystals is ferroelectric.", "1/ε of titanates and KTaO₃ at room temperature, in r²SCAN+rVV10, PBEsol and the LDA: 5 values are off by a mean 46%, 61% and 32%, or with signs −43%, −61% and −12% (mark 20%). That misses. Scored again afterwards, with each polar cell's own permittivity: 5 values are off by a mean 36%, 42% and 32%, or with signs −33%, −41% and −12%.", "1/ε of rutile, titanates and BaZrO₃ under 50 K, in r²SCAN+rVV10, PBEsol and the LDA: 6 values are off by a mean 32%, 49% and 31%, or with signs −27%, −49% and −2.7% (mark 20%). That misses.", "1/ε between undoped oxides or their axes, in r²SCAN+rVV10, PBEsol and the LDA: 20 changes are off by 23%, 24% and 26% of their mean size (mark 50%); the sign is right in 20, 20 and 20 of 20 (mark 80%). That passes. Scored again afterwards, with each polar cell's own permittivity: 20 changes are off by 24%, 26% and 26% of their mean size; the sign is right in 20, 19 and 20 of 20.", "1/ε with doping or alloying, in rutile, perovskites and MgO, where Al in rutile has only a sign, in r²SCAN+rVV10, PBEsol and the LDA: 7 changes are off by 132%, 122% and 136% of their mean size (mark 50%); the sign is right in 8, 5 and 7 of 10 (mark 80%). That misses. Scored again afterwards, with each polar cell's own permittivity: 7 changes are off by 62%, 72% and 63% of their mean size; the sign is right in 8, 6 and 7 of 10.", "Whether a crystal, alloy or strained film is ferroelectric when cold, in r²SCAN+rVV10, PBEsol and the LDA: it's right in 17, 15 and 17 of 19 (mark 80%). That passes.", "SrTiO₃'s permittivity between ±1 MV/cm at room temperature, from a fit that is probably extrapolated, and which of two directions in rutile a field lowers more, in r²SCAN+rVV10, PBEsol and the LDA: 1 value is off by 39%, 54% and 17%, or with signs 39%, 54% and 17% (mark 30%); the sign is right in 1, 1 and 1 of 1 (mark 100%). That misses.", "Undoped oxides' soft modes at room temperature, in r²SCAN+rVV10, PBEsol and the LDA: 11 values are off by a mean 17%, 27% and 15%, or with signs −14%, −27% and −9% (mark 15%). That misses.", "Undoped oxides' lattice constants at room temperature, in r²SCAN+rVV10, PBEsol and the LDA: 12 values are off by a mean 0.2%, 0.3% and 1.2%, or with signs −0.2%, −0.3% and −1.2% (mark 0.5%). That passes.", "Undoped oxides' optical permittivity, which for the first method is PBEsol's on its structure, in r²SCAN+rVV10, PBEsol and the LDA: 7 values are off by a mean 15%, 16% and 15%, or with signs 15%, 16% and 15% (mark 10%). That misses.", "Undoped oxides' gaps, mostly optical ones, in HSE06, the dielectric-dependent hybrid, r²SCAN+rVV10, PBEsol and the LDA: 18 values are off by a mean 8%, 6%, 29%, 42% and 40%, or with signs −2.6%, 3.0%, −29%, −42% and −40% (mark 10%); 11 changes are off by 38%, 20%, 38%, 48% and 43% of their mean size (mark 50%); the sign is right in 10, 11, 10, 9 and 10 of 11 (mark 80%). That passes.", "Undoped CaTiO₃'s permittivity in r²SCAN+rVV10 is about 290 to 590 along its axes, against a measured 170 at room temperature (quoted by Železný and others).", "A ferroelectric cell's permittivity is that of one frozen domain. So a dopant or strain that makes it more polar can lower it here, and yet raise it at room temperature, by bringing the Curie point nearer. No such permittivity has a check against measurements.", "A finer k-mesh moved a soft mode's force constant by up to 0.1 eV/Å² in rutile, anatase and SrTiO₃, which is about 3% of a permittivity of 100, and 30% of one of 1,000. Equivalent axes can differ by as much. Four cases were repeated whole on finer meshes, which moved their gaps by under 1%.", "In the first 63 repeats in Quantum ESPRESSO, with other potentials, PBEsol's 1/ε differed by a median 3%. Soft crystals differed more: KTaO₃'s permittivity was about 330 here and 2,500 there, and BaO's 109 and 75.", "A doped cell is one arrangement, and not an average over them. So the arrangement, and the cell's shape, can decide the sign of a change, and of a trend with the share.", "The learned potential slightly favours polar forms. Of the first 135 cells that were searched again from another seed, two ended lower, by 1 and 4 meV per formula unit. "], "doubts": ["Some of these results are doubtful; see the notes after them."], "static_permittivity_along_a_b_c": {"r²SCAN+rVV10": [106, 133, 124], "PBEsol": [117, 141, 179], "LDA": [76.8, 115, 116]}, "mean_static_permittivity": {"r²SCAN+rVV10": 121, "PBEsol": 146, "LDA": 103}, "principal_static_permittivities": {"r²SCAN+rVV10": [104, 124, 135], "PBEsol": [115, 141, 181], "LDA": [76.6, 112, 119]}, "optical_permittivity_along_a_b_c": {"PBEsol on the r²SCAN+rVV10 structure": [5.81, 5.68, 5.82], "PBEsol": [5.8, 5.66, 5.81], "LDA": [5.85, 5.74, 5.88]}, "along c (the most polarisable axis in PBEsol)": {"static_permittivity's_numerical_range": {"r²SCAN+rVV10": [116, 134], "PBEsol": [161, 204], "LDA": [108, 124]}, "permittivity_between_fields_of_±1_MV_per_cm": {"r²SCAN+rVV10": 119, "PBEsol": 128, "LDA": 93.1}, "polarisation_gained_in_each_field_uC_per_cm2": {"r²SCAN+rVV10": [13.53, 7.3], "PBEsol": [14.23, 8.29], "LDA": [8.82, 7.49]}, "energy_stored_in_each_field_J_per_cm3": {"r²SCAN+rVV10": [5.52, 3.25], "PBEsol": [4.99, 3.52], "LDA": [3.92, 3.38]}}, "soft_mode_along_a_b_c_per_cm": {"r²SCAN+rVV10": [100, 55, 93], "PBEsol": [94, 53, 77], "LDA": [113, 55, 90]}, "its_share_of_the_ions'_permittivity": {"r²SCAN+rVV10": [0.26, 0.27, 0.27], "PBEsol": [0.32, 0.29, 0.53], "LDA": [0.15, 0.25, 0.13]}, "the_cell's_lowest_and_highest_optical_vibration_per_cm": {"PBEsol": [53, 848]}, "gap_eV": {"r²SCAN+rVV10": 2.0, "PBEsol": 1.68, "LDA": 1.57, "HSE06": 3.24, "dielectric-dependent hybrid": 3.27}, "dielectric-dependent_hybrid's_share_of_exact_exchange": 0.173, "space_group": {"r²SCAN+rVV10": "P1, with a polar distortion", "PBEsol": "P1, with a polar distortion", "LDA": "P1, with a polar distortion"}, "a_b_c_A": {"r²SCAN+rVV10": [3.809, 3.82, 3.822], "PBEsol": [3.801, 3.82, 3.817], "LDA": [3.762, 3.779, 3.78]}, "angles_deg": {"r²SCAN+rVV10": [89.0, 90.1, 89.9], "PBEsol": [88.8, 90.1, 89.8], "LDA": [88.6, 90.1, 89.8]}, "volume_per_formula_unit_A3": {"r²SCAN+rVV10": 55.6, "PBEsol": 55.42, "LDA": 53.72}, "mean_polar_shift_of_Ti_along_a_b_c_A": {"r²SCAN+rVV10": [0.006, -0.049, -0.012], "PBEsol": [0.005, -0.049, -0.008], "LDA": [0.007, -0.039, 0.002]}, "polarisation_of_the_ions'_shifts_by_formal_charges_uC_per_cm2": {"r²SCAN+rVV10": 7.4, "PBEsol": 7.3, "LDA": 5.9}, "mean_angle_at_the_anions_that_join_octahedra_deg": {"r²SCAN+rVV10": 153.8, "PBEsol": 153.3, "LDA": 152.7}, "what_explains_them_in_r²SCAN+rVV10": {"by_element": {"Ca": {"mean_bond_A": 2.455, "shortest_bond_A": 2.265, "coordination": 7.3, "largest_shift_A": 0.34, "mean_PBEsol_born_charge_along_a_b_c_e": [2.38, 2.54, 2.4]}, "Ti": {"mean_bond_A": 1.942, "shortest_bond_A": 1.742, "coordination": 5.7, "largest_shift_A": 0.22, "mean_PBEsol_born_charge_along_a_b_c_e": [6.5, 6.16, 6.44]}, "Zn": {"mean_bond_A": 2.005, "shortest_bond_A": 1.987, "coordination": 5.0, "largest_shift_A": 0.02, "mean_PBEsol_born_charge_along_a_b_c_e": [2.98, 1.56, 3.02]}, "O": {"largest_shift_A": 0.55, "mean_PBEsol_born_charge_along_a_b_c_e": [-2.93, -2.83, -2.92]}}, "framework's_bonds": {"ideal": 46, "lost": 0, "new": 0}, "cations_on_the_sites_beside_each_anion_vacancy": ["Ti Zn"], "valence_edge": {"over_the_mean_potential_at_the_oxygen_cores_eV": 122.76, "elements'_shares": {"O": 0.72, "Zn": 0.23}}, "conduction_edge": {"over_the_mean_potential_at_the_oxygen_cores_eV": 124.76, "elements'_shares": {"Ti": 0.95}}}, "changes": {"from": "perovskite CaTiO₃, stress-free", "1000 over the mean static permittivity": {"r²SCAN+rVV10": 6.3, "PBEsol": 6.7, "LDA": 4.5, "methods_agree_on_the_sign": "yes", "note": "In PBEsol this change is only an estimate, since a direction in the cell that it's compared with is too flat to resolve. With a force constant of 0.02 eV/Å² there, 1000 over that cell's permittivity is 0.2, but it could be from 0 to 0.9."}, "the permittivity between fields of ±1 MV/cm along the most polarisable axis": {"r²SCAN+rVV10": -72.0, "PBEsol": -80.0, "LDA": -55.9, "methods_agree_on_the_sign": "yes"}, "the gap, in eV": {"r²SCAN+rVV10": -0.84, "PBEsol": -0.75, "LDA": -0.85, "HSE06": -0.73, "dielectric-dependent hybrid": -0.59, "methods_agree_on_the_sign": "yes"}}, "second_code": {"method": "PBEsol in Quantum ESPRESSO 7.5, with PseudoDojo's norm-conserving potentials at 100 Ry, on VASP's PBEsol structure and k-points. It has its own optical permittivity, Born charges and forces, with the ions free only along VASP's responses to fields. A negative inverse means that this structure is unstable there.", "1000_over_each_principal_static_permittivity": {"VASP": [5.5, 7.1, 8.7], "Quantum ESPRESSO": [6.2, 7.6, 9.3]}, "mean_optical_permittivity": {"VASP": 5.76, "Quantum ESPRESSO": 5.7}, "its_pressure_less_VASP's_GPa": -0.3}, "r²SCAN+rVV10_structure": {"cell_A": [[7.618, 0.01, -0.008], [0.01, 7.639, 0.069], [-0.008, 0.069, 7.644]], "fractional_positions": {"Ca": "0.0039 0.9742 0.9714; 0.9947 0.9691 0.4782; 0.9887 0.4693 0.9920; 0.0035 0.4857 0.4774; 0.4998 0.0160 0.0289; 0.5033 0.0022 0.5203; 0.5058 0.5389 0.0236; 0.5119 0.5206 0.5091", "Ti": "0.2535 0.2528 0.2518; 0.2412 0.2261 0.7408; 0.2489 0.7479 0.2506; 0.7520 0.2451 0.2506; 0.7460 0.2523 0.7501; 0.7538 0.7505 0.2476; 0.7560 0.7455 0.7509", "Zn": "0.2489 0.7539 0.7482", "O": "0.2160 0.2229 0.9955; 0.0025 0.2259 0.2985; 0.2912 0.0094 0.2922; 0.2885 0.3112 0.5077; 0.2006 0.0067 0.6973; 0.2944 0.7895 0.0055; 0.9993 0.8035 0.2207; 0.2116 0.5031 0.2045; 0.2124 0.7046 0.4920; 0.9961 0.7061 0.8028; 0.0062 0.3100 0.7281; 0.7919 0.2034 0.0057; 0.5023 0.2871 0.2076; 0.7108 0.0027 0.2978; 0.7173 0.2910 0.5050; 0.4957 0.2086 0.7788; 0.7892 0.9989 0.7123; 0.7121 0.7936 0.0036; 0.5037 0.7126 0.2800; 0.7855 0.5031 0.2131; 0.7929 0.7097 0.5011; 0.5062 0.7539 0.7059; 0.7117 0.4922 0.8027"}}, "notes_on_the_results": {"doubts": ["In r²SCAN+rVV10 a field of 1 MV/cm seems to switch the cell to another polarisation or form, which may even lie slightly lower, so the permittivity between the fields includes that jump, and may not be reversible.", "In r²SCAN+rVV10, PBEsol and the LDA the cell is polar, so its permittivity may be a frozen ferroelectric's, and far from that at room temperature."]}, "run_times": ["a search with the learned potential PET-MAD (39 atoms): 270 s on 16 vCPUs (AMD EPYC).", "PBEsol permittivity and Born charges by perturbation theory in Quantum ESPRESSO (39 atoms): 3,308 s on 32 vCPUs (AMD EPYC).", "PBEsol forces on displaced atoms in Quantum ESPRESSO, 3 runs (39 atoms): 472 to 715 s each on 32 vCPUs (AMD EPYC, Intel Xeon)."]}